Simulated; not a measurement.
{"material": "amorphous SiO₂/largely crystalline HfO₂ with an oxide layer of 75% La and 25% Mg", "family": "dipole layers between amorphous silica and largely crystalline hafnia", "design": {"dopant": "La", "codopant": "Mg", "share": 25}, "added_cations_1e14_per_cm2": {"La": 5.44, "Mg": 1.81}, "method": "Learned potentials made this structure. NEP89 quenched the two films, and PET-MAD relaxed them, and then, with every mass set to 25 u, melted the middle of the stack at 5000 K, held it at 3200 K for 4.5 ps, cooled it to 1400 K in 9 ps and then to 100 K, and relaxed it. r²SCAN at 500 eV (PAW, Γ point, dipole correction) then relaxed it for up to 12 steps, towards 0.12 eV/Å. Atoms tagged 0 stayed where the potentials put them, and those tagged 2 moved as one body. The undoped stacks' and crystalline oxides' values were calculated beforehand in the DFT code, with the same PAW files. A threshold shift is the vacuum step of a blank, which is the same stack with a layer of HfO₂, less this stack's.", "check_against_measurements": "This method missed its check: for six elements, differences between mean shifts were 0.32 V off, where 0.25 was allowed and predicting no change gives 0.44. That supports a large change's direction, and not its size. The other quantities are unchecked.", "limits": "There is no silicon channel, gate metal or fixed charge, and the layer was put at the interface by hand. The potentials have no explicit long-range electrostatics. PET-MAD's energies favour large dipoles more than r²SCAN's do, so it probably exaggerates differences between layers. The slab's free faces can set its gap. The melt's height is fixed by an assumed volume for each oxide, which the added thickness mostly repeats.", "note": "This is one small glass. Its step scatters from glass to glass by 0.6 to 1.2 V, depending on the layer, so only the mean of many is a prediction. A state's shares are as the DFT code divides it among the atoms, and another division would give other shares.", "zero_of_the_shifts": "The blank only adds HfO₂ to HfO₂, which should shift nothing, yet its vacuum step lies 0.26 ± 0.05 V from that of the stack with no layer, for an unknown cause. So the zero of these shifts is unsure by about that much, and those from the blank were mostly more negative than the measured ones.", "threshold_shift_of_all_cells_V": {"mean": -0.544, "standard_error": 0.069, "cells": 126, "mean_from_the_stack_with_no_layer": -0.279}, "r2SCAN": {"vacuum_step_hafnia_less_silica_eV": -1.366, "slab_gap_eV": 3.9, "highest_filled_state_shares": {"O": 0.95, "Si": 0.04, "Hf": 0.0, "La": 0.0, "Mg": 0.01}, "lowest_empty_state_shares": {"O": 0.4, "Si": 0.0, "Hf": 0.6, "La": 0.0, "Mg": 0.0}, "threshold_shift_V": -0.488, "largest_force_left_eV_per_angstrom": 0.239, "dopants": {"La": {"effective_coordination_number": 4.89, "oxygen_bond_angstrom": 2.406, "share_of_its_oxygens_on_Si": 0.41, "share_of_its_oxygens_on_Hf": 0.5}, "Mg": {"effective_coordination_number": 4.4, "oxygen_bond_angstrom": 1.992, "share_of_its_oxygens_on_Si": 0.44, "share_of_its_oxygens_on_Hf": 0.56}}, "Si_O_Si_bridges": 44, "oxygens_on_one_Si": 8, "O_O_bonds": 0}, "structure_from_the_learned_potentials": {"cell_angstrom": [10.5, 10.5, 29.0], "elements": "O O O O O O O O O O Si O O Si O Si O Si Si Si O O Si O Si Si O O O O O O O O O Si Si Si Si O O O O Si Si Si Si O O O O O O Si O Si Si Si O Si Si O O O Si O O O O O O O Hf O O Hf O O O Hf Hf O Hf O Hf Hf Hf Hf O Hf O O Hf O O O Hf Hf Hf O O O O O O O O O O O O Hf Hf O Hf Hf O O O Hf O O Hf O O O O O Hf O O O O O O Hf O O Hf O O O O Hf O La O O O O La La O La Mg O Mg O O La O La O", "tags": "0000001010011001100101110011100000010111111100110101001010111010101111111112112222111122112121221122222111122212112212111111212121221221221122221111111111111111111", "positions_angstrom": [[5.554, 1.892, 6.127], [6.562, 4.452, 5.619], [10.26, 9.547, 7.565], [0.335, 1.472, 8.683], [4.855, 10.169, 7.492], [3.696, 0.195, 5.151], [9.859, 4.181, 12.674], [0.95, 10.071, 5.238], [1.34, 8.098, 11.846], [6.982, 8.707, 7.593], [5.445, 3.518, 6.422], [2.883, 6.451, 13.172], [6.39, 1.562, 10.359], [2.313, 3.588, 6.055], [0.058, 5.784, 7.83], [3.411, 7.729, 9.496], [1.703, 3.788, 13.918], [0.138, 5.9, 6.216], [1.889, 1.726, 8.287], [4.272, 6.969, 12.409], [4.656, 7.613, 8.397], [2.043, 6.918, 9.079], [1.486, 7.371, 13.298], [7.902, 3.602, 9.515], [2.177, 0.62, 5.611], [10.296, 10.442, 8.893], [5.496, 5.83, 12.598], [2.006, 0.074, 12.201], [4.446, 1.622, 14.44], [8.821, 9.131, 5.534], [3.919, 3.954, 5.964], [5.776, 3.847, 8.011], [0.394, 7.495, 5.866], [2.238, 0.575, 7.22], [6.264, 9.827, 5.351], [6.033, 0.091, 11.007], [7.304, 8.705, 5.979], [7.483, 2.675, 10.788], [0.902, 5.782, 9.279], [0.06, 6.497, 13.287], [8.884, 10.452, 9.705], [6.426, 5.604, 10.093], [3.234, 9.274, 9.669], [2.283, 3.266, 10.718], [7.601, 5.665, 6.062], [6.919, 4.729, 8.815], [8.747, 0.222, 11.319], [4.724, 0.255, 11.877], [7.612, 5.646, 7.684], [3.97, 7.011, 10.851], [9.173, 5.46, 5.615], [8.71, 1.846, 11.454], [2.057, 3.175, 7.603], [10.387, 9.056, 6.022], [0.793, 9.797, 9.979], [5.102, 0.3, 6.008], [6.749, 5.318, 11.664], [5.566, 8.991, 8.357], [1.675, 4.429, 9.763], [0.891, 9.623, 11.579], [0.519, 3.04, 13.103], [7.103, 7.134, 5.524], [4.864, 8.257, 13.152], [1.957, 2.213, 5.189], [9.773, 5.668, 12.06], [1.336, 4.87, 5.705], [5.953, 9.503, 9.83], [8.162, 6.099, 12.052], [3.571, 3.604, 11.569], [10.35, 5.988, 10.563], [2.708, 1.931, 9.694], [7.344, 10.132, 11.885], [6.55, 5.379, 16.407], [9.972, 9.287, 17.913], [8.352, 6.588, 19.998], [1.33, 7.157, 22.317], [4.52, 9.673, 16.163], [6.798, 3.781, 19.21], [8.329, 5.792, 23.792], [10.08, 4.492, 23.421], [4.832, 1.908, 22.32], [4.832, 5.789, 23.789], [10.275, 5.611, 19.711], [6.425, 1.489, 18.145], [1.127, 2.951, 18.42], [8.424, 7.98, 18.17], [6.578, 9.741, 23.419], [6.582, 4.496, 23.419], [1.69, 4.692, 19.305], [6.609, 0.074, 19.62], [6.578, 8.268, 22.027], [10.163, 1.447, 18.075], [1.329, 1.906, 22.321], [1.281, 7.044, 20.214], [1.328, 8.597, 23.842], [8.328, 0.539, 23.796], [4.94, 8.309, 17.492], [10.07, 0.123, 19.609], [10.078, 9.743, 23.42], [3.08, 3.018, 22.035], [10.08, 3.018, 22.033], [8.326, 8.598, 23.839], [4.833, 3.348, 23.846], [1.517, 9.779, 19.413], [1.281, 1.692, 20.214], [4.633, 9.771, 19.214], [5.332, 3.742, 16.604], [4.826, 0.539, 23.791], [10.08, 8.268, 22.029], [3.08, 8.269, 22.029], [4.478, 4.708, 19.282], [8.329, 7.156, 22.314], [3.095, 6.144, 19.674], [7.8, 9.985, 14.94], [4.829, 7.157, 22.315], [3.081, 4.492, 23.422], [9.808, 3.756, 19.241], [1.33, 5.788, 23.79], [8.36, 7.366, 16.266], [6.403, 5.634, 19.791], [8.331, 9.443, 19.865], [8.234, 4.542, 17.199], [4.959, 2.948, 18.499], [3.11, 7.426, 18.106], [8.33, 3.349, 23.846], [3.076, 2.024, 18.254], [10.077, 5.74, 21.834], [5.447, 7.063, 15.881], [8.33, 1.906, 22.321], [4.847, 1.703, 20.22], [1.329, 3.346, 23.849], [3.072, 0.49, 21.835], [10.255, 6.655, 18.025], [3.08, 5.741, 21.835], [10.075, 0.49, 21.836], [3.069, 0.5, 19.728], [4.829, 8.597, 23.843], [6.577, 0.491, 21.835], [8.332, 2.711, 18.203], [8.303, 1.494, 20.018], [1.326, 0.538, 23.794], [6.581, 5.74, 21.832], [6.582, 3.019, 22.032], [3.078, 9.744, 23.42], [1.094, 2.634, 11.615], [3.511, 10.047, 13.975], [0.664, 3.71, 16.706], [1.588, 8.413, 14.49], [10.386, 1.859, 13.975], [8.265, 1.91, 16.321], [9.786, 0.435, 15.626], [7.121, 7.846, 14.309], [7.478, 5.447, 14.714], [6.219, 0.896, 15.822], [1.162, 8.147, 18.377], [6.863, 3.714, 11.9], [3.221, 0.307, 10.697], [4.884, 6.996, 20.267], [6.78, 9.288, 17.874], [9.857, 5.316, 15.796], [9.9, 9.968, 12.168], [3.927, 3.703, 13.815], [6.474, 6.689, 18.126]]}, "structure_after_r2SCAN": {"cell_angstrom": [10.5, 10.5, 29.0], "elements": "O O O O O O O O O O Si O O Si O Si O Si Si Si O O Si O Si Si O O O O O O O O O Si Si Si Si O O O O Si Si Si Si O O O O O O Si O Si Si Si O Si Si O O O Si O O O O O O O Hf O O Hf O O O Hf Hf O Hf O Hf Hf Hf Hf O Hf O O Hf O O O Hf Hf Hf O O O O O O O O O O O O Hf Hf O Hf Hf O O O Hf O O Hf O O O O O Hf O O O O O O Hf O O Hf O O O O Hf O La O O O O La La O La Mg O Mg O O La O La O", "tags": "0000001010011001100101110011100000010111111100110101001010111010101111111112112222111122112121221122222111122212112212111111212121221221221122221111111111111111111", "positions_angstrom": [[5.554, 1.892, 6.127], [6.562, 4.452, 5.619], [10.26, 9.547, 7.565], [0.335, 1.472, 8.683], [4.855, 10.169, 7.492], [3.696, 0.195, 5.151], [9.609, 4.19, 12.344], [0.95, 10.071, 5.238], [1.421, 8.12, 11.758], [6.982, 8.707, 7.593], [5.445, 3.518, 6.422], [2.861, 6.42, 13.155], [6.417, 1.569, 10.35], [2.313, 3.588, 6.055], [0.058, 5.784, 7.83], [3.414, 7.737, 9.498], [1.174, 4.05, 13.81], [0.138, 5.9, 6.216], [1.889, 1.726, 8.287], [4.265, 6.918, 12.38], [4.656, 7.613, 8.397], [2.043, 6.972, 9.024], [1.48, 7.364, 13.177], [7.923, 3.616, 9.505], [2.177, 0.62, 5.611], [10.296, 10.442, 8.893], [5.487, 5.809, 12.604], [2.009, 0.096, 12.221], [4.192, 1.736, 14.493], [8.821, 9.131, 5.534], [3.919, 3.954, 5.964], [5.776, 3.847, 8.011], [0.394, 7.495, 5.866], [2.238, 0.575, 7.22], [6.264, 9.827, 5.351], [6.053, 0.102, 10.989], [7.304, 8.705, 5.979], [7.51, 2.688, 10.78], [0.919, 5.827, 9.251], [0.034, 6.52, 13.108], [8.884, 10.42, 9.686], [6.34, 5.573, 10.066], [3.28, 9.282, 9.742], [2.249, 3.31, 10.748], [7.601, 5.665, 6.062], [6.919, 4.729, 8.815], [8.761, 0.187, 11.293], [4.771, 0.288, 11.897], [7.612, 5.646, 7.684], [3.937, 6.943, 10.828], [9.173, 5.46, 5.615], [8.707, 1.804, 11.44], [2.057, 3.175, 7.603], [10.387, 9.056, 6.022], [0.828, 9.834, 9.961], [5.102, 0.3, 6.008], [6.705, 5.32, 11.631], [5.566, 8.991, 8.357], [1.714, 4.503, 9.778], [0.93, 9.641, 11.55], [0.236, 3.092, 12.897], [7.103, 7.134, 5.524], [4.833, 8.244, 13.068], [1.957, 2.213, 5.189], [9.67, 5.729, 11.904], [1.336, 4.87, 5.705], [5.954, 9.517, 9.819], [8.081, 6.217, 11.886], [3.401, 3.629, 11.79], [10.313, 6.084, 10.457], [2.708, 1.981, 9.706], [7.362, 10.066, 11.83], [6.962, 5.475, 16.132], [10.55, 9.612, 17.601], [8.888, 6.866, 19.748], [1.867, 7.43, 21.997], [4.952, 9.818, 15.948], [7.323, 4.08, 18.814], [8.867, 6.064, 23.473], [10.617, 4.764, 23.102], [5.369, 2.18, 22.0], [5.369, 6.061, 23.469], [10.802, 5.878, 19.418], [6.858, 1.722, 17.87], [1.697, 3.268, 18.066], [8.973, 8.293, 17.824], [7.115, 10.013, 23.099], [7.12, 4.768, 23.1], [2.208, 4.915, 19.18], [7.132, 0.313, 19.32], [7.116, 8.541, 21.707], [10.747, 1.794, 17.723], [1.866, 2.179, 22.001], [1.798, 7.328, 19.89], [1.866, 8.87, 23.522], [8.865, 0.811, 23.476], [5.442, 8.509, 17.276], [10.638, 0.462, 19.268], [10.615, 10.015, 23.1], [3.618, 3.29, 21.715], [10.617, 3.291, 21.714], [8.864, 8.87, 23.519], [5.37, 3.621, 23.526], [2.046, 10.057, 19.142], [1.817, 1.99, 19.9], [5.154, 10.04, 18.996], [5.774, 3.805, 16.236], [5.364, 0.811, 23.472], [10.617, 8.54, 21.71], [3.617, 8.542, 21.71], [5.025, 5.057, 18.792], [8.866, 7.429, 21.994], [3.61, 6.394, 19.369], [7.757, 10.226, 14.534], [5.366, 7.429, 21.995], [3.618, 4.764, 23.102], [10.339, 4.109, 18.706], [1.868, 6.06, 23.47], [9.011, 8.068, 15.852], [6.97, 5.914, 19.46], [8.905, 9.751, 19.518], [8.75, 4.592, 16.674], [5.45, 3.202, 18.223], [3.586, 7.692, 17.834], [8.868, 3.622, 23.526], [3.61, 2.26, 17.939], [10.614, 6.012, 21.514], [5.812, 7.165, 15.741], [8.867, 2.178, 22.001], [5.335, 2.024, 19.932], [1.866, 3.618, 23.529], [3.61, 0.763, 21.515], [10.731, 6.926, 17.723], [3.617, 6.014, 21.515], [10.613, 0.762, 21.516], [3.589, 0.772, 19.425], [5.367, 8.869, 23.523], [7.114, 0.763, 21.515], [8.834, 2.872, 17.829], [8.844, 1.796, 19.694], [1.864, 0.81, 23.474], [7.119, 6.013, 21.512], [7.12, 3.292, 21.712], [3.616, 10.016, 23.1], [0.977, 2.655, 11.506], [3.587, 10.077, 13.959], [1.822, 4.252, 16.394], [1.531, 8.357, 14.419], [10.288, 1.832, 13.743], [8.644, 1.842, 16.123], [9.888, 0.15, 15.256], [7.258, 8.055, 14.013], [7.929, 5.832, 14.538], [6.426, 1.257, 15.501], [1.68, 8.434, 18.097], [6.9, 3.729, 11.886], [3.248, 0.366, 10.72], [5.44, 7.263, 19.911], [7.245, 9.494, 17.651], [10.421, 5.589, 15.556], [9.912, 9.904, 12.141], [3.418, 3.8, 14.156], [7.228, 6.848, 17.743]]}, "run_times": ["melt and quench of 2 cells with the learned potential PET-MAD, 64 runs (163 atoms): 2,056 to 5,463 s each on 4 vCPUs (AMD EPYC, Intel Xeon).", "r²SCAN relaxation, 126 runs (163 atoms): 130 to 1,142 s each on 16 vCPUs (AMD EPYC, Intel Xeon).", "HSE06 single point, 4 runs (163 atoms): 418 to 1,018 s each on 16 vCPUs (AMD EPYC, Intel Xeon)."]}